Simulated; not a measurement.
{"formula": "ScAl3", "space_group": "I4/mmm", "property": "orbital make-up of the electronic states", "method": {"name": "r²SCAN, with Löwdin's projections of the states", "program": "our DFT code", "known_error": "In our tests on 61 crystals, our DFT code and VASP agreed within 0.05 eV on a centre and 1 point on a share nine times in ten, but another choice of orbitals often changes a share by 10 to 60% of itself, and typically moves a centre by 0.1 eV, or by 0.3 for an early metal's d and 0.7 for a metal's p."}, "notes": ["Our DFT code projects the states on free atoms' orbitals, made orthogonal by Löwdin's method, and our own script averages over energy, so counts and shares are approximate.", "A shell's centre is the mean energy of the middle 80% of its filled states, over all its element's atoms, and its marks are the means around their 10% and 90% points. Its count includes its share of the bonds, so a formally empty shell has one too.", "Energies are from the Fermi level, and states are counted down to −17 eV. A shell may have gaps between its marks, so its centre is a mean and needn't be a level. Weight in a distant band can pull a mark far out, and the centre too.", "Densities of states are of both spins, and are converged to about 5%, except beside narrow peaks and in dips. Those at the Fermi level are averaged over about 0.1 eV, so beside a steep edge they take in its tail.", "The rest of the states lies in shells that aren't named, such as most elements' outer s, or in no orbital, as between the atoms. Most metals' empty p shells aren't projected on, so their neighbours' counts and shares take in part of that weight.", "The d shell of Sc is wide enough to take in part of the neighbours' states, so its weight in the filled states and at the Fermi level can be too high."], "values": {"filled_shells": {"Sc 3d": {"electrons_per_atom": 2.2, "centre_eV": -1.77, "lower_mark_eV": -5.0, "upper_mark_eV": -0.3}, "Al 3p": {"electrons_per_atom": 2.2, "centre_eV": -3.3, "lower_mark_eV": -7.3, "upper_mark_eV": -0.7}}, "states_at_the_fermi_level_per_eV_per_atom": 0.42, "mean_states_per_eV_per_atom_in_ranges_from_the_fermi_level": {"−1.5 to 0 eV": 0.52, "−0.3 to 0 eV": 0.43, "0 to 0.3 eV": 0.38, "0 to 1.5 eV": 0.34}, "shares_at_the_fermi_level_percent": {"Sc 3d": 45, "Al 3p": 42, "the rest": 13}, "states_at_the_fermi_level_per_eV_per_atom_of_its_element": {"Sc 3d": 0.76, "Al 3p": 0.23}}, "structure": {"cell": {"a": 4.024, "c": 17.122}, "sites": [["Sc", "4e", 0, 0, 0.1191], ["Al", "4c", 0, 0.5, 0], ["Al", "4d", 0, 0.5, 0.25], ["Al", "4e", 0, 0, 0.3743]], "relaxed_in": "r²SCAN", "starting_structure": "a calculated one from the Alexandria database"}, "ground_state": {"method": "r²SCAN", "program": "our DFT code", "energy_above_hull_meV_per_atom": 53, "magnetic_order": "none"}, "notes_on_the_results": {"notes": ["Within 1.5 eV of the Fermi level the density of states, per eV and atom and averaged over about 0.1 eV, is highest (0.60) at −1.15 eV. Within 1.5 eV of the Fermi level it is lowest (0.23) at +0.60 eV.", "The remaining notes are on the crystal's structure and ground state.", "The crystal lies 53 meV per atom above another structure of this formula, one from the Materials Project in space group Pm-3m."]}, "run_times": {"this_property": ["Our DFT code, r²SCAN single point with density of states (8 atoms, 9×9×9 k-mesh, 17×17×17 k-mesh for the density of states): 11 s on 16 vCPUs (AMD EPYC)."]}}